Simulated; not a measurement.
{"formula": "SmRu2Si2", "space_group": "I4/mmm", "property": "relaxed structure and formation energy", "method": {"name": "r²SCAN", "program": "our DFT code", "known_error": "On compounds of trivalent lanthanides with 4f in the core in our tests, it missed measured volumes by 1.5% and five formation enthalpies by 0.1 eV per atom on average. Its competing phases and elements may have used one too. Put on one zero, their energies agreed within 0.13 meV per atom in nine of ten, but about one magnetic run in fifty ended in another state."}, "notes": ["A learned potential took the relaxation's first steps, and DFT finished it. No distortion of lower symmetry was looked for, except any that an order of spins or orbitals brings, so the crystal may be unstable against one.", "The hull is built from a list of measured and predicted phases of these elements, in the same method. Most of those were relaxed by a learned potential and then loosely by DFT, which in a few left the potential's cell as it was.", "The states at the Fermi level are averaged over about 0.1 eV.", "The formation energy is relative to rhombohedral Sm, hcp Ru and diamond Si.", "Our list of phases has no other structure of this formula, so none was compared.", "Sm is calculated as trivalent, with its 4f electrons held in the core, so their moment and levels are left out. Its PAW file is pslibrary's, regenerated with an added f projector that was set by agreement with VASP.", "Holding 4f in the core leaves false steps in formation energy from one lanthanide to the next. The energy above the hull mostly cancels these steps. A frozen 4f shell overstates the lanthanides' contraction. In our r²SCAN tests against measured cells, insulators' volumes were typically 2% too large with Pr or Nd and 1 to 2% too small with Dy to Tm, against 0.5% too large with Y, La or Lu."], "values": {"formation_energy_eV_per_atom": -0.967, "energy_above_hull_meV_per_atom": 0, "band_gap_eV": 0.0, "states_at_fermi_level_per_eV_per_atom": 0.42, "unenhanced_sommerfeld_coefficient_mJ_per_K2_per_mol_of_atoms": 0.99, "density_g_per_cm3": 8.01, "volume_Å3_per_atom": 16.94, "magnetic_order_without_4f_moments": "none", "dimensions_of_bonding": 3, "is_polar": false, "nearest_neighbours_Å": {"Ru–Si": 2.37, "Sm–Ru": 3.2}, "neighbours": {"Sm": "8 Ru at 3.20 Å and 8 Si at 3.23 Å [2 more Si at 3.53 Å]", "Ru": "4 Si at 2.37 Å, 4 Ru at 2.96 Å and 4 Sm at 3.20 Å", "Si": "4 Ru at 2.37 Å, 1 Si at 2.61 Å and 4 Sm at 3.23 Å [1 more Sm at 3.53 Å]"}, "lowest_mixture_of_other_formulas": [{"formula": "SmRu3Si2", "space_group": "P6/mmm", "share_of_atoms": 0.48, "formation_energy_eV_per_atom": -0.691, "structure_is_from": "the Materials Project"}, {"formula": "Sm2Ru3Si5", "space_group": "P4/mnc", "share_of_atoms": 0.4, "formation_energy_eV_per_atom": -0.894, "structure_is_from": "the Materials Project"}, {"formula": "SmRuSi", "space_group": "P4/nmm", "share_of_atoms": 0.12, "formation_energy_eV_per_atom": -0.861, "structure_is_from": "the Materials Project"}], "energy_above_that_mixture_meV_per_atom": -174}, "structure": {"cell": {"a": 4.184, "c": 9.678}, "sites": [["Sm", "2a", 0, 0, 0], ["Ru", "4d", 0, 0.5, 0.25], ["Si", "4e", 0, 0, 0.3649]], "relaxed_in": "r²SCAN", "before_relaxation": {"source": "a calculated one from the Materials Project", "space_group": "I4/mmm", "cell": {"a": 4.189, "c": 9.673}, "sites": [["Sm", "2a", 0, 0, 0], ["Ru", "4d", 0, 0.5, 0.25], ["Si", "4e", 0, 0, 0.3651]]}}, "notes_on_the_results": {"notes": ["The relaxed crystal is itself among the listed phases, one from the Materials Project, and the Materials Project or the COD lists a sample in its space group.", "No lower state came from starting with parallel spins."]}, "run_times": {"relaxation_and_ground_state": ["The learned potential PET-OMat, first guess at the structure, which DFT may not use (5 atoms): 8 s on 4 vCPUs (AMD EPYC).", "Our DFT code, r²SCAN single point, 5 runs (5 atoms): from 5 s (400 k-points, light settings) to 10 s (1,125 k-points) on 4 vCPUs (AMD EPYC), summing to 35 s.", "Our DFT code, r²SCAN relaxation (5 atoms, 512 k-points, 5 steps): 13 s on 4 vCPUs (AMD EPYC).", "Our DFT code, r²SCAN single point with band energies (5 atoms, 512 k-points, bands at 284 k-points): 10 s on 4 vCPUs (AMD EPYC).", "Together these used 4.4 vCPU-minutes."]}}